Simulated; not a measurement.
{"formula": "In3PuS6", "space_group": "P2_1/m", "property": "magnetic ground state among collinear orders", "method": {"name": "r²SCAN", "program": "dft", "known_error": "On compounds of Ce, Yb and the actinides in our tests, it told rightly whether a magnet has a net moment or is an antiferromagnet in 29 of 41, and gave moments to 30 of 43 that have no magnetic order. Its competing phases and elements may have used any of our builds. Put on one zero, their energies agreed within 0.13 meV per atom in nine of ten, but about one magnetic run in fifty ended in another state."}, "notes": ["The moments are spins alone, and a site's is that within a sphere whose radius is about 0.4 of its atom's shortest bond.", "A label such as S1 counts that element's sites, in the structure's order.", "The values with spin–orbit coupling rest on a further run, with no atom moved and the spins started along c. All the others leave it out. A small change in an actinide's spin doesn't show that the coupling matters little.", "A partly filled 5f shell has several states in r²SCAN, and a calculation can end in one that is up to 0.1 eV per atom above the lowest, with another gap and another ranking of the magnetic orders.", "The moments on plutonium are the spins alone, without the orbital moment, which opposes the spin and is usually as large or larger. The real moments on plutonium, and their order, may be quite different, or they may vanish. With five 5f electrons plutonium's real moment is about 1 μB at most, and with six it is zero, so a larger spin here doesn't mean a larger real moment.", "r²SCAN puts the filled 5f levels of plutonium too high and the empty ones too low, so the real gap may be much wider than r²SCAN's.", "The ground state's two gaps alone don't show whether spin–orbit coupling has inverted the bands.", "With spin–orbit coupling a gap in r²SCAN is usually too narrow, unless the bands are inverted, so it needn't be nearer the real one than the gap without."], "caution": "Some of these results are doubtful; see the notes after them.", "structure": {"cell": {"a": 10.899, "b": 3.89, "c": 11.284, "beta": 112.35}, "sites": [["In", "2e", 0.0175, 0.25, 0.2979], ["In", "2e", 0.4036, 0.25, 0.8306], ["In", "2e", 0.6655, 0.25, 0.5593], ["Pu", "2e", 0.7967, 0.25, 0.947], ["S", "2e", 0.0376, 0.25, 0.8957], ["S", "2e", 0.2403, 0.25, 0.2596], ["S", "2e", 0.4134, 0.25, 0.0729], ["S", "2e", 0.4387, 0.25, 0.6039], ["S", "2e", 0.7598, 0.25, 0.205], ["S", "2e", 0.8954, 0.25, 0.5485]], "relaxed_in": "r²SCAN", "starting_structure": "a calculated one from the Alexandria database"}, "values": {"magnetic_order": "ferromagnetic", "kind_of_order_is_decided_in_this_method": false, "net_moment_μB_per_formula_unit": 5.0, "magnetisation_T": 0.26, "site_moments_μB": {"Pu": 4.71, "S1": -0.05}, "with_spin_orbit": {"sizes_of_spin_moments_μB": {"Pu": 4.52}, "net_spin_moment_μB_per_formula_unit": 4.84}, "without_it_on_the_same_k_points": {"sizes_of_spin_moments_μB": {"Pu": 4.71}, "net_spin_moment_μB_per_formula_unit": 5.0}, "list_of_orders": [{"order": "parallel spins", "energy_meV_per_magnetic_atom": 0}, {"order": "spins opposed in none of the Pu–Pu pairs at 3.89 Å, none at 4.52 Å, none at 7.34 Å and all at 9.86 Å", "energy_meV_per_magnetic_atom": 0.2}, {"order": "spins opposed in none of the Pu–Pu pairs at 3.89 Å, all at 4.52 Å, all at 7.34 Å and none at 9.86 Å", "energy_meV_per_magnetic_atom": 1.0}, {"order": "spins opposed in none of the Pu–Pu pairs at 3.89 Å, none at 4.52 Å, all at 7.34 Å and none at 9.86 Å", "energy_meV_per_magnetic_atom": 1.3}, {"order": "spins opposed in all of the Pu–Pu pairs at 3.89 Å, half at 4.52 Å, half at 7.34 Å and half at 9.86 Å", "energy_meV_per_magnetic_atom": 4.1}]}, "ground_state": {"method": "r²SCAN", "program": "dft", "energy_above_hull_meV_per_atom": 34}, "notes_on_the_results": {"notes": ["By their coarse meshes of k-points, the list's energies can be several meV off.", "The magnetic order is undecided, since an order that lay near or below parallel spins in rougher runs has no final run on this structure. The values are for the lowest that has one.", "This is the lowest state found from ten collinear starts. The list's distances and energies, per Pu, are from rougher runs with fewer k-points, on the structure to which parallel spins first relaxed. With the full k-points, the best other state of short period (spins opposed in none of the pairs at 3.89 Å, all at 4.52 Å, all at 7.34 Å and all at 9.86 Å) lies 6.4 meV per Pu higher. An order that turns over less often, as with two layers up and two down, or unevenly, as with one spin in four, lies closer to parallel spins, at +5.2 meV per Pu with the full k-points, but isn't counted as the best other state. The list leaves out further states, from +1.4 up.", "Parallel spins gain 10.7 meV per Pu by a distortion that changes the crystal's symmetry, to which an opposed order led. Much of that gain may come from another filling of the f orbitals, and not from the atoms' moves.", "A distortion to a lower symmetry shifts atoms by up to 0.03 Å, which is averaged out in the structure that is given. Before that averaging, half of Pu has 8 S at 2.78 to 3.07 Å and half has 8 S at 2.79 to 3.10 Å.", "Another order, which lay 0.2 meV per Pu above parallel spins in the rougher runs, has no final run on this state's structure. So their lead may be smaller."]}}